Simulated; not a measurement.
{"formula": "SrLaMnWO6", "space_group": "I-4", "property": "Bader charges", "method": {"name": "r²SCAN+U (U = 1.7 eV on Mn and 3 eV on W), with Bader's analysis of the density", "program": "our DFT code", "known_error": "In our tests on over 100 crystals, our DFT code's and VASP's mean charges of an element differed by 0.01 e in the median, and by about 0.3 e at most, in perchlorates, where our DFT code's match a calculation with all the electrons."}, "notes": ["A Bader charge is not an oxidation state: in a salt it's usually smaller, and in an alloy it also counts how the atoms share the space.", "Our own script averages the atoms' charges, and gives any maximum of the density on a bond between two like atoms of a non-metal or metalloid to those atoms.", "The values leave out spin–orbit coupling.", "The remaining notes are on the crystal's structure and ground state.", "The gap in r²SCAN+U may be too narrow, but a U on Mo or W can also open a gap in a crystal that is really a metal.", "The magnetic orders were compared without spin–orbit coupling, which is strong on W, and can change which is lowest.", "r²SCAN+U can choose the wrong magnetic order, or give one to a crystal that really has none."], "caution": "The crystal's structure or ground state is in some doubt; see the notes after the results.", "structure": {"cell": {"a": 5.733, "c": 8.002}, "sites": [["Sr", "2a", 0, 0, 0], ["La", "2b", 0, 0, 0.5], ["Mn", "2c", 0, 0.5, 0.25], ["W", "2d", 0, 0.5, 0.75], ["O", "4f", 0, 0.5, 0.5123], ["O", "8g", 0.1792, 0.1978, 0.7379]], "relaxed_in": "r²SCAN+U (U = 1.7 eV on Mn and 3 eV on W)", "starting_structure": "a calculated one from the Materials Project"}, "values": {"mean_charges_e": {"Sr": 1.64, "La": 2.15, "Mn": 1.55, "W": 2.82, "O": -1.36}, "mean_basin_volumes_Å3": {"Sr": 16.3, "La": 18.5, "Mn": 9.2, "W": 9.5, "O": 13.0}}, "ground_state": {"method": "r²SCAN+U", "program": "our DFT code", "energy_above_hull_meV_per_atom": 47, "magnetic_order": "antiferromagnetic"}, "notes_on_the_results": {"notes": ["The remaining notes are on the crystal's structure and ground state.", "The lowest calculated mixture of competing phases rests on the fitted energy of W, with which that metal's compounds are usually off by 0.1 eV for each of its atoms, and seldom by over 0.3. Alloys and other metal-rich compounds of W are left out in r²SCAN+U, and one of them might lower the mixture."]}, "run_times": {"this_property": ["Our DFT code, r²SCAN+U single point with Bader charges (20 atoms, 150 k-points, spin-polarised): 45 s on 16 vCPUs (AMD EPYC)."]}}